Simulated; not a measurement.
{"formula": "CsRbCdSn", "space_group": "P2_1/m", "property": "relaxed structure and formation energy", "method": {"name": "r²SCAN", "program": "dft", "known_error": "On alloys and other crystals with few anions or none in our tests, it missed measured formation enthalpies by 0.05 eV per atom and volumes by 1.5% on average. Its competing phases and elements may have used any of our builds. Put on one zero, their energies agreed within 0.13 meV per atom in nine of ten, but about one magnetic run in fifty ended in another state."}, "notes": ["A learned potential took the relaxation's first steps, and DFT finished it. No distortion of lower symmetry was looked for, except any that an order of spins or orbitals brings, so the crystal may be unstable against one.", "The values with spin–orbit coupling rest on a further run, with no atom moved. All the others leave it out.", "The hull is built from a list of measured and predicted phases of these elements, in the same method. Most of those were relaxed by a learned potential and then loosely by DFT, which in a few left the potential's cell as it was.", "The formation energy is relative to bcc Cs, bcc Rb, hcp Cd and grey Sn.", "Our list of phases has no other structure of this formula, so none was compared."], "caution": "Some of these results are doubtful; see the notes after them.", "values": {"formation_energy_eV_per_atom": -0.29, "energy_above_hull_meV_per_atom": 0, "cohesive_energy_eV_per_atom": 1.73, "band_gap_eV": 0.43, "gap_is_direct": true, "least_direct_gap_eV": 0.43, "density_g_per_cm3": 4.21, "volume_Å3_per_atom": 44.31, "magnetic_order": "none", "formation_energy_with_spin_orbit_eV_per_atom": -0.291, "band_gap_with_spin_orbit_eV": 0.44, "least_direct_gap_with_spin_orbit_eV": 0.45, "dimensions_of_bonding": 3, "is_polar": false, "nearest_neighbours_Å": {"Cd–Sn": 2.77, "Rb–Sn": 3.91, "Cs–Rb": 3.98}, "neighbours": {"Cs": "5 Rb at 3.98 to 5.01 Å, 4 Cd (2 at 4.06 and 2 at 4.24 Å), 4 Sn (1 at 4.10, 1 at 4.15 and 2 at 4.21 Å) and 2 Cs at 4.32 Å", "Rb": "4 Sn (1 at 3.91, 2 at 3.94 and 1 at 3.95 Å), 5 Cs at 3.98 to 5.01 Å, 2 Cd at 4.08 Å and 2 Rb at 4.37 Å [2 more Cd at 4.69 Å]", "Cd": "2 Sn at 2.77 Å (180° apart), 2 Cd at 3.42 Å, 4 Cs (2 at 4.06 and 2 at 4.24 Å) and 2 Rb at 4.08 Å", "Sn": "2 Cd at 2.77 Å (76° apart), 4 Rb (1 at 3.91, 2 at 3.94 and 1 at 3.95 Å) and 4 Cs (1 at 4.10, 1 at 4.15 and 2 at 4.21 Å)"}, "lowest_mixture_of_other_formulas": [{"formula": "Cs2CdSn", "space_group": "Cmcm", "share_of_atoms": 0.5, "formation_energy_eV_per_atom": -0.301, "structure_is_by_analogy": true}, {"formula": "Rb2CdSn", "space_group": "Cmcm", "share_of_atoms": 0.5, "formation_energy_eV_per_atom": -0.279, "structure_is_by_analogy": true}], "energy_above_that_mixture_meV_per_atom": 0}, "structure": {"cell": {"a": 7.102, "b": 6.832, "c": 7.635, "beta": 106.88}, "sites": [["Cs", "2e", 0.4587, 0.25, 0.82], ["Rb", "2e", 0.8057, 0.25, 0.4934], ["Cd", "2a", 0, 0, 0], ["Sn", "2e", 0.2301, 0.25, 0.2619]], "relaxed_in": "r²SCAN", "before_relaxation": {"source": "a calculated one from the Open Quantum Materials Database", "space_group": "P2_1/m", "cell": {"a": 7.295, "b": 6.963, "c": 7.429, "beta": 106.59}, "sites": [["Cs", "2e", 0.4761, 0.25, 0.8167], ["Rb", "2e", 0.821, 0.25, 0.4798], ["Cd", "2a", 0, 0, 0], ["Sn", "2e", 0.2456, 0.25, 0.2579]]}}, "notes_on_the_results": {"notes": ["With a gap as narrow as this crystal's, r²SCAN can put the wrong valley lowest, as it does in Ge.", "No moments survive from a start with parallel spins.", "The band gap is direct, at Γ. The valence bands are as high at a point near k = (0.3, 0, −0.54), to within 0.01 eV. Here k is in the reciprocal axes of the conventional cell.", "In r²SCAN, a gap as narrow as this crystal's is often half the real one, or less."]}, "run_times": {"relaxation_and_ground_state": ["The learned potential PET-MAD, first guess at the structure, which DFT may not use (8 atoms): 13 s on 4 vCPUs (AMD EPYC).", "r²SCAN single point, 3 runs (8 atoms): from 6 s (36 k-points) to 16 s (128 k-points) on 4 vCPUs (AMD EPYC), summing to 34 s.", "r²SCAN relaxation, 2 runs (8 atoms): 8 s (60 k-points, 6 steps) and 10 s (120 k-points, 4 steps) on 16 vCPUs (AMD EPYC).", "r²SCAN single point with band energies (8 atoms, 72 k-points, bands at 126 k-points): 14 s on 16 vCPUs (AMD EPYC).", "r²SCAN single point with band energies (8 atoms, 72 k-points, bands at 15 k-points): 11 s on 4 vCPUs (AMD EPYC).", "r²SCAN+SOC single point with band energies (8 atoms, 36 k-points, bands at 13 k-points): 10 s on 16 vCPUs (AMD EPYC).", "Together these used 15 vCPU-minutes."]}}